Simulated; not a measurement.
{"formula": "Ba3Bi2TeO9", "space_group": "P-3c1", "property": "Seebeck coefficient against doping and temperature", "of": {"carriers": "electrons"}, "method": {"name": "Boltzmann equation at a constant relaxation time, on r²SCAN's bands with spin–orbit coupling", "program": "The DFT code and BoltzTraP2 26.3.1", "known_error": "In our only tests with gaps over 1 eV in r²SCAN, on three oxides and TiCoSb, whose gaps reach 2.2 eV, it fell short of all 14 measured coefficients, typically by a third. Our checks add no k-points between the lines that a note describes, so a value can occasionally be off by several times what they show, above all where many bands cross near an edge, as in a supercell."}, "notes": ["Each mass is that of one parabolic band with as many electrons and the same conductivity or Seebeck coefficient.", "The values without an axis are for grains of all orientations side by side.", "While one sign of carrier conducts, the coefficient depends on how the relaxation time changes with energy, and not on its length. The second set of values has scattering in proportion to the density of states, which in doped crystals missed measurements by more, nearly always falling short, and sometimes had the wrong sign.", "The highest power factor is sought among the dopings of 10¹⁷ to 10²¹ per cm³ that give the coefficient the carriers' own sign, and leave the Fermi level within 0.5 eV of the gap.", "Doping only moves the Fermi level in the static crystal's bands, which is crude at 10²¹ per cm³. Phonon drag and polarons are left out, and whether the crystal can be so doped or so heated isn't calculated.", "The remaining notes are on the crystal's structure and ground state.", "With spin–orbit coupling a gap in r²SCAN is usually too narrow, so it needn't be nearer the real one than the gap without."], "values": {"net_doping_per_cm3": [1e+18, 1e+19, 1e+20, 1e+21], "seebeck_coefficient_microvolt_per_K": {"300 K": [-420, -228, -76, -23], "600 K": [-510, -314, -137, -45], "900 K": [-567, -370, -185, -65]}, "seebeck_coefficient_with_scattering_by_density_of_states_microvolt_per_K": {"300 K": [-370, -181, -42, -9], "600 K": [-455, -260, -86, -13], "900 K": [-506, -309, -124, -20]}, "seebeck_coefficient_by_axis_microvolt_per_K": {"a": {"300 K": [-421, -229, -80, -25], "600 K": [-516, -320, -145, -48], "900 K": [-576, -379, -195, -68]}, "c": {"300 K": [-416, -224, -67, -9], "600 K": [-495, -298, -112, -23], "900 K": [-539, -341, -151, -41]}}, "conductivity_over_relaxation_time_1e18_per_ohm_m_s": {"300 K": [0.048, 0.47, 4.2, 24], "600 K": [0.043, 0.42, 3.8, 24], "900 K": [0.038, 0.38, 3.5, 23]}, "conductivity_over_relaxation_time_by_axis_1e18_per_ohm_m_s": {"a": {"300 K": [0.051, 0.51, 4.6, 32], "600 K": [0.047, 0.47, 4.4, 32], "900 K": [0.043, 0.43, 4.1, 31]}, "c": {"300 K": [0.04, 0.39, 3.4, 8.3], "600 K": [0.034, 0.33, 2.8, 8.3], "900 K": [0.027, 0.27, 2.3, 8.3]}}, "undoped_seebeck_coefficient_microvolt_per_K": {"900 K": -434}, "undoped_seebeck_coefficient_with_scattering_by_density_of_states_microvolt_per_K": {"900 K": -935}, "undoped_seebeck_coefficient_by_axis_microvolt_per_K": {"a": {"900 K": -504}, "c": {"900 K": -241}}, "undoped_conductivity_over_relaxation_time_1e18_per_ohm_m_s": {"900 K": 0.00015}, "undoped_conductivity_over_relaxation_time_by_axis_1e18_per_ohm_m_s": {"a": {"900 K": 0.00017}, "c": {"900 K": 0.00012}}, "undoped_carriers_of_each_sign_per_cm3": {"900 K": 2900000000000000.0}, "fermi_level_above_the_conduction_band_bottom_eV": {"300 K": [-0.06, 0.01, 0.12, 0.46], "600 K": [-0.18, -0.06, 0.1, 0.45], "900 K": [-0.32, -0.14, 0.07, 0.44]}, "conductivity_mass_in_electron_masses": {"300 K": [0.59, 0.6, 0.67, 1.2], "600 K": [0.66, 0.67, 0.73, 1.2], "900 K": [0.74, 0.75, 0.81, 1.2]}, "seebeck_mass_in_electron_masses": {"300 K": [0.56, 0.56, 0.57, 0.78], "600 K": [0.57, 0.57, 0.58, 0.76], "900 K": [0.59, 0.59, 0.61, 0.74]}, "highest_power_factor_over_relaxation_time_1e10_W_per_m_K2_s": {"300 K": 2.9, "600 K": 7.2, "900 K": 12}, "doping_at_that_power_factor_per_cm3": {"300 K": 3e+19, "600 K": 8e+19, "900 K": 2e+20}, "seebeck_coefficient_at_that_power_factor_microvolt_per_K": {"300 K": -138, "600 K": -150, "900 K": -144}, "gap_of_these_bands_eV": 1.77}, "structure": {"cell": {"a": 6.212, "c": 14.819}, "sites": [["Ba", "2a", 0, 0, 0.25], ["Ba", "4d", "1/3", "2/3", 0.081], ["Bi", "4d", "1/3", "2/3", 0.3324], ["Te", "2b", 0, 0, 0], ["O", "6f", 0.4459, 0, 0.25], ["O", "12g", 0.0759, 0.2857, 0.9248]], "relaxed_in": "r²SCAN", "starting_structure": "a measured one from the Crystallography Open Database"}, "ground_state": {"method": "r²SCAN", "program": "dft", "energy_above_hull_meV_per_atom": 0, "magnetic_order": "none"}, "notes_on_the_results": {"notes": ["The bands have a gap of 1.77 eV, against a gap of 2.61 eV without spin–orbit coupling.", "The sums count the calculated bands' states within 1.2 eV of the band edges, with BoltzTraP2's limit on the Fermi function's argument (fd._FD_XMAX) set to 60. For the second set, our script finds the mean squared velocity at each energy in bins of 0.005 meV, on up to eight randomly shifted k-meshes.", "BoltzTraP2 interpolated the bands from 520 k-points that symmetry leaves distinct, and misses further points near the edges by about 1 meV. The crystal's lattice planes lie up to 14.8 Å apart, so each k-point near a band edge was put on a line of 16 across the zone, at right angles to those planes. As a check, the sums were repeated with lines of half as many, and with a Fourier series that is smoother from one line to the next, each time with other random shifts. That changes the given tables of Seebeck coefficients and conductivities by 2% or less, with a coefficient's size taken as at least 86 μV/K and at most 500.", "The undoped values hang on the gap, and the coefficient above all on the assumption that electrons and holes have the same relaxation time. At 900 K they hold only for a perfect crystal, since a real one's defects can outnumber so few carriers. At 300 and 600 K so few carriers cross the gap that they aren't given.", "The remaining notes are on the crystal's structure and ground state.", "Without spin–orbit coupling, a wide gap in r²SCAN of an oxide of Bi is typically within about 10% of the measured edge of absorption."]}, "run_times": {"this_property": ["r²SCAN+SOC single point with band energies, 3 runs (30 atoms, 36 k-points): from 33 s (bands at 14 k-points) to 95 s (bands at 86 k-points) on 16 vCPUs (AMD EPYC), summing to 3.7 min.", "r²SCAN+SOC single point with band energies, 3 runs (30 atoms, 36 k-points): from 1.7 min to 6.0 min (both of those: bands at 125 k-points) on 16 vCPUs (Intel Xeon), summing to 10 min.", "BoltzTraP2, band interpolation and Boltzmann transport, 3 runs (30 atoms, 8 bands): from 8 s (264 irreducible k-points) to 14 s (520 irreducible k-points) on 4 vCPUs (AMD EPYC), summing to 35 s.", "Together these used 3.7 vCPU-hours."]}}